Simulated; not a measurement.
{"formula": "Bi12FeO20", "space_group": "I222", "property": "orbital make-up of the electronic states", "method": {"name": "r²SCAN+U (U = 2.5 eV on Fe), with Löwdin's projections of the states", "program": "our DFT code", "known_error": "In our tests on eleven compounds of Cr to Ni, VASP's U, which acts on other orbitals than our DFT code's, gave the d states 1 to 9 points more of the valence edge, in one made the lowest empty state another band's, and moved the d states' centre up by up to 0.4 eV and the anion's p down by up to 0.6 in the five where those were compared, while another choice of orbitals often changes a share by 10 to 60% of itself."}, "notes": ["Our DFT code projects the states on free atoms' orbitals, made orthogonal by Löwdin's method, and our own script averages over energy, so counts and shares are approximate.", "A shell's centre is the mean energy of the middle 80% of its filled states, over all its element's atoms, and its marks are the means around their 10% and 90% points. Its count includes its share of the bonds, so a formally empty shell has one too.", "What a shell has below the lowest energy that is counted, as in the 2s bands of N, O and F, is left out, so its count can be short.", "Energies are from the valence-band top, and states are counted down to −12 eV, or −17 for Bi 6s. A shell may have gaps between its marks, so its centre is a mean and needn't be a level. Weight in a distant band can pull a mark far out, and the centre too.", "The U lowers the filled states of the shell that it acts on and raises the empty ones, so these figures depend on its size.", "The shares of the highest filled and the lowest empty state are means over any states that are degenerate with them. Those within 0.3 eV can differ, since a flatter band nearby can outweigh that state.", "The rest of the states lies in shells that aren't named, such as most elements' outer s, or in no orbital, as between the atoms. Most metals' empty p shells aren't projected on, so their neighbours' counts and shares take in part of that weight.", "These states are calculated without spin–orbit coupling, which would split Bi 6p.", "The remaining notes are on the crystal's structure and ground state.", "The ground state's band edges weren't searched for again with spin–orbit coupling, so its gap with that may be too wide. The ground state's two gaps alone don't show whether spin–orbit coupling has inverted the bands.", "In our tests on oxides, the gap in r²SCAN with a U missed measured ones by 0.5 eV on average, and was about as often too wide as too narrow.", "r²SCAN+U can choose the wrong magnetic order, or give one to a crystal that really has none.", "With a U, an order of the d orbitals can distort a crystal far more than it really does."], "caution": "The crystal's structure or ground state is in some doubt; see the notes after the results.", "values": {"filled_shells": {"Bi 6s": {"electrons_per_atom": 1.7, "centre_eV": -8.34, "lower_mark_eV": -10.2, "upper_mark_eV": -1.2}, "Bi 6p": {"electrons_per_atom": 1.4, "centre_eV": -3.54, "lower_mark_eV": -5.3, "upper_mark_eV": -1.4}, "Fe 3d": {"electrons_per_atom": 5.7, "centre_eV": -4.85, "lower_mark_eV": -6.3, "upper_mark_eV": -1.2}, "O 2p": {"electrons_per_atom": 5.0, "centre_eV": -2.54, "lower_mark_eV": -5.6, "upper_mark_eV": -0.8}}, "shares_within_0.3_eV_of_the_valence_band_top_percent": {"O 2p": 76, "Fe 3d": 10, "Bi 6s": 8, "Bi 6p": 5, "the rest": 2}, "shares_within_0.3_eV_of_the_conduction_band_bottom_percent": {"O 2p": 65, "Fe 3d": 27, "Bi 6p": 3, "Bi 6s": 1, "the rest": 3}, "shares_of_the_highest_filled_state_percent": {"O 2p": 75, "Fe 3d": 12, "Bi 6s": 7, "Bi 6p": 4, "the rest": 2}, "shares_of_the_lowest_empty_state_percent": {"O 2p": 63, "Fe 3d": 27, "Bi 6p": 5, "Bi 6s": 1, "the rest": 4}, "other_spins_edge_below_the_valence_band_top_eV": 0.08, "other_spins_edge_above_the_conduction_band_bottom_eV": 1.69, "top_and_bottom_have_opposite_spins": false}, "structure": {"cell": {"a": 10.168, "b": 10.181, "c": 10.26}, "sites": [["Bi", "8k", 0.0177, 0.1761, 0.6811], ["Bi", "8k", 0.1752, 0.3183, 0.9825], ["Bi", "8k", 0.1805, 0.4829, 0.322], ["Fe", "2a", 0, 0, 0], ["O", "8k", 0.0112, 0.3688, 0.2558], ["O", "8k", 0.0864, 0.1103, 0.1078], ["O", "8k", 0.136, 0.2518, 0.5123], ["O", "8k", 0.1959, 0.1969, 0.8031], ["O", "8k", 0.2469, 0.4894, 0.8675]], "relaxed_in": "r²SCAN+U (U = 2.5 eV on Fe)", "starting_structure": "a guess, made by putting other elements into another crystal's structure, and relaxing or resizing it with learned potentials"}, "ground_state": {"method": "r²SCAN+U", "program": "our DFT code", "energy_above_hull_meV_per_atom": 18, "magnetic_order": "ferromagnetic", "kind_of_order_is_decided_in_this_method": false}, "notes_on_the_results": {"notes": ["The remaining notes are on the crystal's structure and ground state.", "The crystal's relaxation began in space group I23 with 33 atoms in the primitive cell, and didn't keep that symmetry.", "The magnetic order is undecided, since the lowest states are too close to rank with confidence. The spins lie 8.8 Å or more apart and hardly couple, so they would be paramagnetic at all but the lowest temperatures.", "The gap depends on the order: in r²SCAN+U and on the same k-points, another state, with opposed spins and no net moment, has a gap that is 0.06 eV wider.", "The electrons with a U may settle in several states, and this is the lowest that a search found in this cell."]}, "run_times": {"this_property": ["Our DFT code, r²SCAN+U single point with density of states (33 atoms, 4×4×4 k-mesh, 8×8×8 k-mesh for the density of states, spin-polarised): 6.7 min on 16 vCPUs (AMD EPYC)."]}}